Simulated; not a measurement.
{"formula": "KAgMgCl4", "space_group": "P2_1/m", "property": "effective masses", "method": {"name": "r²SCAN+rVV10 without spin–orbit coupling or phonons, as the bare bands' conductivity masses, averaged over each edge's carriers at 300 K", "program": "The DFT code and BoltzTraP2 26.3.1", "known_error": "We have no test on bands as narrow as its holes', whose masses depend strongly on the functional, and whose real carriers often hop as small polarons, while in our tests the electrons' masses of 12 semiconductors were 8% off HSE06's."}, "notes": ["A carrier's mass is the harmonic mean over directions.", "The distance to the next band is the least at one k-point, among the states within 0.1 eV of the edge.", "Values are capped at 50 mₑ. A heavier mass is only rough, and the interpolation's noise can make it far too light.", "Coordinates of k are in the reciprocal axes of the conventional cell.", "The remaining notes are on the crystal's structure and ground state.", "r²SCAN+rVV10 puts Cu's and Ag's filled d levels too high, so such a compound's gap is typically 1 to 2 eV too narrow, and can close."], "values": {"electron_mass_mₑ": 0.46, "electron_masses_by_direction_mₑ": {"along a": 0.44, "along b": 0.45, "normal to the ab plane": 0.51}, "electron_density_of_states_mass_mₑ": 0.46, "effective_density_of_conduction_states_at_300_K_per_cm3": 7.7e+18, "conduction_bottom_at": "Γ", "distance_to_the_next_conduction_band_eV": 1.2, "hole_mass_mₑ": 8.2, "hole_masses_by_direction_mₑ": {"along b": 3.1, "at 5° from c": 30, "at 5° from the normal to the bc plane": "over 50"}, "hole_density_of_states_mass_mₑ": 8.9, "effective_density_of_valence_states_at_300_K_per_cm3": 6.6e+20, "valence_top_at": "zone-boundary point k = (0, 0, 0.5)", "distance_to_the_next_valence_band_eV": 0.06}, "structure": {"cell": {"a": 6.488, "b": 6.881, "c": 8.281, "beta": 105.14}, "sites": [["K", "2e", 0.2342, 0.25, 0.0521], ["Ag", "2e", 0.2127, 0.25, 0.5554], ["Mg", "2e", 0.7644, 0.25, 0.6672], ["Cl", "2e", 0.5194, 0.25, 0.4086], ["Cl", "2e", 0.5972, 0.25, 0.8809], ["Cl", "4f", 0.0175, -0.002, 0.7209]], "relaxed_in": "r²SCAN+rVV10", "starting_structure": "a calculated one from the Alexandria database"}, "ground_state": {"method": "r²SCAN+rVV10", "program": "dft", "energy_above_hull_meV_per_atom": 88, "magnetic_order": "none"}, "notes_on_the_results": {"notes": ["Holes, whose edge lies at the zone-boundary point k = (0, 0, 0.5): 3.09 mₑ along b, 29.8 at 5° from c and 100 at 5° from the normal to the bc plane, with a harmonic mean of 8.18. Their density-of-states mass, with all bands and valleys, is 8.86 mₑ. At the edge's own wavevector, the next band lies 0.28 eV lower. Among the states within 0.1 eV of the edge, that vertical distance falls to about 0.06 eV."]}, "run_times": {"this_property": ["r²SCAN+rVV10 single point with band energies, 5 runs (14 atoms, 30 k-points): from 8 s (bands at 48 k-points) to 23 s (bands at 320 k-points) on 16 vCPUs (Intel Xeon), summing to 76 s.", "r²SCAN+rVV10 single point with band energies (14 atoms, 30 k-points, bands at 5 k-points): 13 s on 4 vCPUs (Intel Xeon).", "BoltzTraP2, band interpolation and Boltzmann transport (14 atoms, 5 bands, 436 irreducible k-points): 14 s on 4 vCPUs (AMD EPYC).", "Together these used 22 vCPU-minutes."]}}